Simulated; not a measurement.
{"formula": "NH4Li(H2PO4)2", "space_group": "P2_1/c", "property": "effective masses", "method": {"name": "r²SCAN+rVV10 without spin–orbit coupling or phonons, as the bare bands' conductivity masses, averaged over each edge's carriers at 300 K", "program": "The DFT code and BoltzTraP2 26.3.1", "known_error": "We have no test on bands as narrow as its holes', whose masses depend strongly on the functional, and whose real carriers often hop as small polarons, while in our tests the electrons' masses of 12 semiconductors were 8% off HSE06's."}, "notes": ["The layers lie in the bc plane.", "A carrier's mass is the harmonic mean over directions.", "The distance to the next band is the least at one k-point, among the states within 0.1 eV of the edge.", "A density-of-states mass gives the effective density of states at 300 K, and can lie under the conductivity mass where a band isn't parabolic.", "Values are capped at 50 mₑ. A heavier mass is only rough, and the interpolation's noise can make it far too light.", "Coordinates of k are in the reciprocal axes of the conventional cell.", "The remaining notes are on the crystal's structure and ground state.", "The gap in r²SCAN+rVV10 is typically 20 to 30% too narrow, by our tests."], "structure": {"cell": {"a": 7.692, "b": 12.565, "c": 7.468, "beta": 102.61}, "sites": [["Li", "4e", 0.166, 0.1012, 0.193], ["P", "4e", 0.1848, 0.1623, 0.5878], ["P", "4e", 0.2457, 0.5801, 0.4623], ["O", "4e", 0.0121, 0.108, 0.6221], ["O", "4e", 0.075, 0.5558, 0.3249], ["O", "4e", 0.1355, 0.2239, 0.0266], ["O", "4e", 0.2068, 0.6825, 0.5743], ["O", "4e", 0.2689, 0.1016, 0.4539], ["O", "4e", 0.3177, 0.0068, 0.0977], ["O", "4e", 0.3252, 0.1613, 0.7772], ["O", "4e", 0.394, 0.6183, 0.362], ["N", "4e", 0.3624, 0.6229, 0.9604], ["H", "4e", 0.0393, 0.0405, 0.6989], ["H", "4e", 0.0765, 0.7006, 0.5466], ["H", "4e", 0.2689, 0.1822, 0.8795], ["H", "4e", 0.3184, 0.6738, 0.0475], ["H", "4e", 0.3114, 0.5479, 0.9705], ["H", "4e", 0.3179, 0.6495, 0.8286], ["H", "4e", 0.4957, 0.0724, 0.1145], ["H", "4e", 0.4995, 0.1194, 0.5068]], "relaxed_in": "r²SCAN+rVV10", "starting_structure": "a calculated one from the Materials Project"}, "values": {"electron_mass_mₑ": 0.53, "electron_masses_by_direction_mₑ": {"along b": 0.51, "across that direction": 0.53}, "electron_mass_within_layers_mₑ": 0.52, "electron_density_of_states_mass_mₑ": 0.52, "effective_density_of_conduction_states_at_300_K_per_cm3": 9.5e+18, "conduction_bottom_at": "Γ", "distance_to_the_next_conduction_band_eV": 0.88, "hole_mass_mₑ": 27, "hole_masses_by_direction_mₑ": {"at 9° from [101]": 12, "at 10° from [10−1]": 45, "along b": "over 50"}, "hole_mass_within_layers_mₑ": 48, "hole_density_of_states_mass_mₑ": 17, "effective_density_of_valence_states_at_300_K_per_cm3": 1.8e+21, "valence_top_at": "zone-boundary point k = (0, 0.5, 0.5)", "distance_to_the_next_valence_band_eV": 0.0}, "ground_state": {"method": "r²SCAN+rVV10", "program": "dft", "energy_above_hull_meV_per_atom": 0, "magnetic_order": "none"}, "notes_on_the_results": {"notes": ["Holes, whose edge lies at the zone-boundary point k = (0, 0.5, 0.5): 11.8 mₑ at 9° from [101], 45.2 at 10° from [10−1] and 220 along b, with a harmonic mean of 27.0. Within the layers the mass runs from 27.1 mₑ along c to 220 along b, with a harmonic mean of 48.2, or 35.2 with the heavier counted as 50. Their density-of-states mass, with all bands and valleys, is 17.1 mₑ. Two bands meet at the edge, to within 5 meV."]}, "run_times": {"this_property": ["r²SCAN+rVV10 single point with band energies, 6 runs (80 atoms, 12 k-points): from 24 s (bands at 32 k-points) to 85 s (bands at 320 k-points) on 16 vCPUs (AMD EPYC), summing to 6.3 min.", "BoltzTraP2, band interpolation and Boltzmann transport (80 atoms, 14 bands, 396 irreducible k-points): 17 s on 4 vCPUs (AMD EPYC).", "Together these used 1.7 vCPU-hours."]}}